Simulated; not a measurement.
{"formula": "Ag2AlBSe4", "space_group": "I-4", "property": "point defect", "of": {"defect": "interstitial H"}, "method": {"name": "r²SCAN supercell at one k-point, searched from several starting structures in PBEsol, corrected for its size, and set against HSE06's band edges", "program": "VASP 6.6.1, with our DFT code for the band edges and the permittivity, and pydefect 0.10.1 for the correction", "known_error": "Hydrogen's levels were 0.07 eV from measured ones on average in eight semiconductors; formation energies were 0.5 eV off for Schottky and Frenkel pairs, nearly all in halides, and a like calculation of neutral oxygen vacancies was 0.8 eV off."}, "notes": ["Charges from +1 to −1 were calculated, in a supercell of 48 atoms whose images lie 10.6 Å apart. There, at one mean-value k-point, away from Γ, VASP relaxed eleven defect structures with PBEsol, and then, with r²SCAN, the best at each charge that the defect held. A relaxation stops, often at its first step in the second functional, once it is predicted to gain under 4 meV more in the first or 8 meV in the second, and that gain is counted. One that runs out of steps may have up to 50 meV left. The size correction (after Kumagai and Oba) uses a static permittivity of 8.7 to 9.8 by axis.", "H₂ is taken as no richer than at 1000 K and 1 bar, and all else is at 0 K.", "Only its likeliest places were calculated, so a lower one may have been missed. Only the nearest neighbours are listed, so longer bonds may be left out.", "The remaining notes are on the crystal's structure and ground state.", "r²SCAN puts Cu's and Ag's filled d levels too high, so such a compound's gap is typically 0.6 to 1.1 eV too narrow, and can close."], "values": {"host_band_gap_eV": 2.36, "stable_charges": [1, -1], "transition_levels": [{"charges": "+1/-1", "above_valence_band_eV": 0.9, "below_conduction_band_eV": 1.47}], "formation_energy_with_fermi_level_at_valence_band_top_eV": {"+1": 0.73, "-1": 2.52}, "formation_energy_with_fermi_level_in_mid_gap_eV": 1.34, "growth_for_these_energies": {"favours_the_defect": "most", "chemical_potentials_from_elements_at_0_K_eV": {"H": -0.71}, "in_equilibrium_with": ["H₂ gas at 1000 K and 1 bar"]}}, "structure": {"cell": {"a": 5.87, "c": 10.145}, "sites": [["Ag", "2a", 0, 0, 0], ["Ag", "2c", 0, 0.5, 0.25], ["Al", "2b", 0, 0, 0.5], ["B", "2d", 0, 0.5, 0.75], ["Se", "8g", 0.191, 0.2773, 0.635]], "relaxed_in": "r²SCAN", "starting_structure": "a calculated one from the Alexandria database"}, "ground_state": {"method": "r²SCAN", "program": "our DFT code", "energy_above_hull_meV_per_atom": 37, "magnetic_order": "none"}, "notes_on_the_results": {"notes": ["Aligned by the mean electrostatic potential, HSE06's valence-band top lies 0.41 eV below r²SCAN's, and its conduction-band bottom 0.17 eV above r²SCAN's, whose gap is 1.78 eV with the supercell's settings. Unless it is said below, a deep level stays put while those edges move, so its depth changes by that edge's shift.", "The level (+1/−1) takes more than one electron at once (negative U), and there the charge 0 lies 0.28 eV higher with its hole self-trapped (and its self-interaction taken out).", "At a charge of +1, it has 1 Se at 1.52 Å. At a charge of −1, it has 1 B at 1.19 Å, and one B atom has moved 1.2 Å towards it.", "The following capture's numbers are only for information, and aren't settled, since one of its two states is never stable. At a charge of 0 the defect can capture an electron from the conduction-band bottom, which frees 1.74 eV. The atoms then move, by 4.8 amu^½ Å in mass-weighted distance, and give 0.19 eV to phonons, so the emission peaks at 1.56 eV. Of that relaxation, 0.09 eV is the correction for the cell's size, mostly for the ions' polarisation beyond it. The motion and its forces are only those within the cell. By the forces that set off that motion, the phonons' mean energy is 34 meV, and so the Huang–Rhys factor is 5.5. That makes the band 0.19 eV wide at half its height in the cold, and 0.25 eV at 300 K. The two states' parabolas cross 3.2 eV up, which is the classical barrier to capture without light. Any error in HSE06's gap passes into these energies. This capture is at the level (0/−1), 0.62 eV above the valence-band top and 1.74 eV below the conduction-band bottom. That isn't among the levels above, since the state at a charge of 0 misses being stable by 0.28 eV where it comes nearest. In that state the hole traps itself. 23% of its orbital is on one Se, with 19% on one Ag and 9% on another Se nearby. The first Se's bond to Al, of 2.29 Å, lengthens by 0.06 Å, and its 2 bonds to Ag, of 2.55 Å, lengthen by 0.01 Å. Farther out, one Se at 3.51 Å moves most, by 0.26 Å inwards.", "With the Fermi level at the valence-band top, the formation energy is 1.90 eV at a charge of 0. By these runs that charge is never stable."]}, "run_times": {"this_property": ["Our DFT code, r²SCAN single point (8 atoms, 4×4×4 k-mesh): 5 s on 4 vCPUs (AMD EPYC 9R45).", "Our DFT code, HSE06 single point with band energies (8 atoms, 4×4×4 k-mesh, bands at 1 k-point): 47 s on 16 vCPUs (AMD EPYC).", "Our DFT code, r²SCAN single point with band energies (8 atoms, 5×5×5 k-mesh, bands at 4 k-points): 10 s on 4 vCPUs (AMD EPYC).", "Our DFT code, r²SCAN DFPT Γ-point phonons, permittivity and Born charges with their ground state (8 atoms, 5×5×5 k-mesh, further k-points of its own for the field's response): 48 s on 16 vCPUs (AMD EPYC).", "pydefect, finite-size charge corrections, 18 runs: 2 to 3 s each on 4 vCPUs (AMD EPYC), summing to 43 s.", "Its runs, timed or not, include those on the perfect crystal, and any on an element, but not those behind its hull of competing phases."]}}